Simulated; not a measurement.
{"formula": "AgSb4Se7", "space_group": "P-3m1", "property": "orbital make-up of the electronic states", "method": {"name": "r²SCAN+rVV10, with Löwdin's projections of the states", "program": "our DFT code", "known_error": "In our tests on 61 crystals, our DFT code and VASP agreed within 0.05 eV on a centre and 1 point on a share nine times in ten, but another choice of orbitals often changes a share by 10 to 60% of itself, and typically moves a centre by 0.1 eV, or by 0.3 for an early metal's d and 0.7 for a metal's p."}, "notes": ["Our DFT code projects the states on free atoms' orbitals, made orthogonal by Löwdin's method, and our own script averages over energy, so counts and shares are approximate.", "A shell's centre is the mean energy of the middle 80% of its filled states, over all its element's atoms, and its marks are the means around their 10% and 90% points. Its count includes its share of the bonds, so a formally empty shell has one too.", "Energies are from the Fermi level, and states are counted down to −12 eV, or −17 for Sb 5s, Sb 5p and Se 4p. A shell may have gaps between its marks, so its centre is a mean and needn't be a level. Weight in a distant band can pull a mark far out, and the centre too.", "Densities of states are of both spins, and are converged to about 5%, except beside narrow peaks and in dips. Those at the Fermi level are averaged over about 0.1 eV, so beside a steep edge they take in its tail.", "The rest of the states lies in shells that aren't named, such as most elements' outer s, or in no orbital, as between the atoms. Most metals' empty p shells aren't projected on, so their neighbours' counts and shares take in part of that weight.", "These states are calculated without spin–orbit coupling, which would split Sb 5p and Se 4p."], "values": {"filled_shells": {"Ag 4d": {"electrons_per_atom": 9.8, "centre_eV": -4.06, "lower_mark_eV": -5.1, "upper_mark_eV": -2.6}, "Sb 5s": {"electrons_per_atom": 1.9, "centre_eV": -8.77, "lower_mark_eV": -12.9, "upper_mark_eV": -1.4}, "Sb 5p": {"electrons_per_atom": 2.5, "centre_eV": null, "lower_mark_eV": null, "upper_mark_eV": -2.2}, "Se 4p": {"electrons_per_atom": 4.5, "centre_eV": -3.1, "lower_mark_eV": -6.3, "upper_mark_eV": -0.9}}, "states_at_the_fermi_level_per_eV_per_atom": 0.3, "mean_states_per_eV_per_atom_in_ranges_from_the_fermi_level": {"−1.5 to 0 eV": 0.46, "−0.3 to 0 eV": 0.26, "0 to 0.3 eV": 0.28, "0 to 1.5 eV": 0.17}, "shares_at_the_fermi_level_percent": {"Se 4p": 70, "Sb 5s": 16, "Ag 4d": 7, "Sb 5p": 4, "the rest": 3}, "states_at_the_fermi_level_per_eV_per_atom_of_its_element": {"Ag 4d": 0.26, "Sb 5s": 0.14, "Sb 5p": 0.039, "Se 4p": 0.36}}, "structure": {"cell": {"a": 4.003, "c": 22.316}, "sites": [["Ag", "1a", 0, 0, 0], ["Sb", "2d", "1/3", "2/3", 0.148], ["Sb", "2d", "1/3", "2/3", 0.4153], ["Se", "1b", 0, 0, 0.5], ["Se", "2c", 0, 0, 0.218], ["Se", "2d", "1/3", "2/3", 0.6545], ["Se", "2d", "1/3", "2/3", 0.9313]], "relaxed_in": "r²SCAN+rVV10", "starting_structure": "a calculated one from the Alexandria database"}, "ground_state": {"method": "r²SCAN+rVV10", "program": "our DFT code", "energy_above_hull_meV_per_atom": 8, "magnetic_order": "none"}, "notes_on_the_results": {"notes": ["Part of Sb 5p lies far down, among the s bands, which pull its lower mark down to −11.7 eV, and can pull its centre too, which comes out at −4.66 eV, so neither is given as a value.", "Within 1.5 eV of the Fermi level the density of states, per eV and atom and averaged over about 0.1 eV, is highest (0.72) at −0.95 eV. Unaveraged, it is under 0.002, as in a gap or a very light band, from about +0.23 to +0.53 eV."]}, "run_times": {"this_property": ["Our DFT code, r²SCAN+rVV10 single point with density of states (12 atoms, 300 k-points, 1,083-point k-mesh for the density of states): 33 s on 16 vCPUs (AMD EPYC)."]}}